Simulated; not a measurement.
{"formula": "TlCl", "space_group": "Pm-3m", "property": "spin–orbit splittings at the band edges", "method": {"name": "r²SCAN with spin–orbit coupling", "program": "dft", "known_error": "In our tests on 11 semiconductors with no atom heavier than tellurium, r²SCAN's split-off energies were typically 5% under the measured ones (in Carrier and Wei, arXiv:cond-mat/0403409), while its gaps are usually too narrow, and its spin splittings have had only one test against measurement (Sakano et al., arXiv:1205.3005)."}, "notes": ["The bands, and so the gap, were made self-consistent with spin–orbit coupling, with no atom moved.", "The crystal has an inversion, which with time reversal keeps every level twofold, so no band's spins are split.", "The remaining notes are on the crystal's structure and ground state.", "Without spin–orbit coupling, the gap in r²SCAN+rVV10 of a halide of Tl or Pb is typically about 10% too narrow.", "With spin–orbit coupling a gap in r²SCAN+rVV10 is usually too narrow, so it needn't be nearer the real one than the gap without."], "values": {"r²SCAN_gap_without_the_coupling_eV": 2.42, "r²SCAN_gap_with_the_coupling_eV": 1.8, "valence_top_at": "X", "conduction_bottom_at": "R", "valence_spin_splitting_meV": 0, "valence_spin_splitting_coefficient_α_eV_Å": 0, "conduction_spin_splitting_meV": 0, "conduction_spin_splitting_coefficient_α_eV_Å": 0}, "measured": ["Measured: band gap 3.22 eV (indirect).", "Measured: band gap 3.2 eV (cubic)."], "structure": {"cell": {"a": 3.794}, "sites": [["Tl", "1a", 0, 0, 0], ["Cl", "1b", 0.5, 0.5, 0.5]], "relaxed_in": "r²SCAN+rVV10", "starting_structure": "a measured one from the Crystallography Open Database"}, "ground_state": {"method": "r²SCAN+rVV10", "program": "dft", "energy_above_hull_meV_per_atom": 0, "magnetic_order": "none"}, "notes_on_the_results": {"notes": ["Without the coupling, neither edge is a threefold level that lies clear of the other bands, so no split-off energy is given."]}, "run_times": {"this_property": ["r²SCAN single point, 2 runs (2 atoms): 4 s (256 k-points) and 4 s (686 k-points) on 4 vCPUs (AMD EPYC).", "r²SCAN single point with band energies, 2 runs (2 atoms, 256 k-points): 4 s (bands at 16 k-points) and 5 s (bands at 74 k-points) on 4 vCPUs (AMD EPYC).", "r²SCAN+SOC single point with band energies (2 atoms, 256 k-points, with a search for the band edges over many further k-points): 5 s on 4 vCPUs (AMD EPYC).", "Together these used 88 vCPU-seconds."]}}